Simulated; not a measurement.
{"title": "Next cycle's ligand exchange, on α-cristobalite SiO₂(101) with 4.9 single silanols per nm²: first LaCp₃ binds at O–H and loses Cp as CpH; then H₂O replaces the grafted group's Cp with OH, releasing CpH (twice); and in this step LaCp₃ binds at the grafted group's O–H and loses Cp as CpH", "sort": "next cycle's ligand exchange", "process": "Steps of this sort occur in a precursor's half-cycle of atomic layer deposition. These molecules and this surface are one of many combinations that were calculated for comparison, and need not be a working process.", "equation": "La–O–H* + LaCp₃ → La–O–La(C₅H₅)₂* + CpH", "notation": "A star marks what is bound to the surface. The atoms before a grafted atom count the surface's hydrogens that its ligands have taken, and it may be bonded to more. Cp is cyclopentadienyl.", "surface": "α-cristobalite SiO₂(101) with 4.9 single silanols per nm², carrying the product of O–H* + LaCp₃ → O–La(C₅H₅)₂* + CpH, and then of O–La(C₅H₅)₂* + H₂O → O–La(C₅H₅)(OH)* + CpH, and then of O–La(C₅H₅)(OH)* + H₂O → O–La(OH)₂* + CpH. As first prepared, its La atom was bonded to two O and two OH of the face's own", "molecules": ["LaCp₃, tris(cyclopentadienyl)lanthanum", "H₂O, water", "CpH, cyclopentadiene"], "series": [{"series": "on α-cristobalite SiO₂(101) with 4.9 single silanols per nm², at a grafted M–OH: LaCp₃ binds at O–H and loses Cp as CpH", "what_changes": "the hydroxide or amide that is grafted beneath", "here": "La(OH)₂"}], "method": {"slab": "The slab was cut from the bulk crystal, with two sheets of tetrahedra. Its lowest layers are held at the bulk's places, and their cut bonds are capped with H. Its top was annealed with the learned potential PET-MAD-S 1.6, and r²SCAN+rVV10 then chose among several forms. The cell has r²SCAN+rVV10's own lattice constants. For this record DFT relaxed all but the 40 held atoms of the slab's 116 (LaSi₃₂H₁₇O₆₆), in a periodic cell of 12.86 by 12.86 Å at 99° (1.63 nm²) that is 30 Å high. Any DFT that went into making the slab beforehand, as for its lattice constants, was done in our DFT code, another plane-wave PAW code.", "dft": "Plane-wave PAW DFT in VASP 6.6.1, with a cutoff of 500 eV, the Γ point alone, Gaussian smearing of 0.01 eV and a dipole correction. Each gas is one molecule in a box, at the same cutoff. The PAW datasets are VASP's C_GW_new, H_GW, La_GW, O_GW_new and Si, whose projectors are applied in real space on slabs. Structures were converged on r²SCAN+rVV10's own forces, to 0.03 eV/Å unless a doubt says otherwise, by our optimiser, in which a learned potential only chooses the next point. Each energy is then a single point from a fresh start, with its total moment held at a whole number. Where a closed shell on a slab had orbitals that polarise easily, or a narrow gap, a start with opposed moments was tried too, and a triplet if that won, if the gap was narrow or, in r²SCAN+rVV10, if one atom had filled and empty levels close together. A molecule with a small gap was tried at other total moments. Other methods began from r²SCAN+rVV10's moments, and on a slab kept an open shell's total. The lowest state is given, and that search can miss a lower one. The values in HSE06-D3(BJ), rev-vdW-DF2 and RPBE are such single points on r²SCAN+rVV10's structures, and not those methods' own minima or saddles. RPBE has no dispersion term, so can put a state that dispersion binds, as it does a large adsorbed molecule, far too high. Short launches in RPBE start each run, seed its spins, and print the charges of r²SCAN+rVV10's orbitals, which they then hold still. Their energies and forces, of which VASP can warn, aren't used.", "search": "Paths were searched with the potential PET-MAD (PET-MAD-S 1.6, learned from r²SCAN without spin), with D3(BJ) added. From 4 choices of reacting atoms it relaxed 224 poses with the bonds half made, tried to climb from 32 of them to saddles, and drove the bonds from 20 other starts, and found 51 paths, repeats included. A second learned potential made 163 further searches for saddles and relaxed 200 poses of the adsorbed gas. 6 of the lowest paths were then tried in DFT. The record gives one that runs downhill from the gas if there is one, and otherwise the lowest, preferring those without side reactions. Each saddle has a negative curvature in DFT, and was followed down on both sides. A lower path, or another reaction altogether, may exist. Any barrier between the gas and the path's start wasn't searched for in DFT.", "zero_point_terms": "They are harmonic, from the vibrations of 16 atoms at and around the reacting bonds, with all the others held. Each is for r²SCAN+rVV10's own states, and needn't suit a method whose value is between others. None is given for a value whose free molecule isn't wholly among those atoms. DFT's are from central differences of 0.03 Å, which soften the turning of an X–H, so that a free H₂'s or HF's reads up to about 200i cm⁻¹. "}, "known_errors": ["This sort of step missed our check against measurements. Against 4 measured apparent activation energies, of silanes with silica's OH and of water with Al–CH₃, with zero-point terms added, r²SCAN+rVV10 was off by 0.27 eV on average (31% of their mean size), and too low in 2. On the same structures the error was 0.26 eV (30%) in HSE06-D3(BJ), 0.28 eV (33%) in rev-vdW-DF2, 0.48 eV (56%) in RPBE. Of 5 differences over 0.3 eV between those cases, r²SCAN+rVV10 had the right sign in 3, and was off by 0.45 eV (55%) on average. One reference was measured in supercritical CO₂, and one is our slope through two measured rates. No barrier of a metal precursor, or on a nitride, was checked. As a rough test of energies, one molecule's ligand exchanges in r²SCAN+rVV10 released this share of a whole cycle's measured heat, which includes the film's condensation: 72% for Al₂O₃. These checks, and any counts of repeated searches, are from calculations in our DFT code, another code. On our DFT code's structures for 81 cases, VASP's barriers and energies differed from that code's by a mean 0.016 eV in r²SCAN+rVV10 (1.4% of their mean size), by 0.009 eV or less in HSE06-D3(BJ) and RPBE (under 1%), and by 0.031 eV in rev-vdW-DF2 (3%). In the 38 quickest of 64 cases that were repeated whole, r²SCAN+rVV10's values differed by a median 0.013 eV (1%). But three of those searches ended with another path or site, and had values up to fourfold, or 1.5 eV, apart.", "In 97 random steps of this kind, searched with one potential, a second search with twice the tries found a path more than 0.1 eV lower, or one with no barrier, in 16, where barriers averaged 0.9 eV. Three slower ones hadn't ended, and neither search can find a mechanism that wasn't among its routes.", "In our DFT code, a finer k-mesh moved barriers and reaction energies by under 0.01 eV on average (under 1%), and by 0.17 eV at most.", "Energies are electronic ones, extrapolated to no smearing, with no zero-point, thermal or entropy terms and no spin–orbit coupling. They hold for this slab and coverage, and the slab's size wasn't varied for this case."], "doubts": ["Some of these results are doubtful; see the notes after them."], "reacting_bonds": {"site_and_mechanism": "at an OH bonded to one La, with that group's own hydrogen", "bonds_to_form": ["H114–C118", "La117–O113"], "bonds_to_break": ["O113–H114"], "bonds_free_to_break_or_stay": ["La117–C118", "La117–C119", "La117–C120", "La117–C121", "La117–C122"]}, "outcome": "One saddle was found on the path.", "values": [{"quantity": "barrier", "definition": "The energy of the saddle less that of the adsorbed complex. The path itself starts 0.75 eV above the latter, and no barrier between those two was calculated.", "eV": {"r²SCAN+rVV10": 0.95, "HSE06-D3(BJ)": 0.94, "rev-vdW-DF2": 0.84, "RPBE": 1.14}, "agreement": "The slab's 3 methods with dispersion span 0.11 eV, or 12% of r²SCAN+rVV10's value.", "zero_point_term_to_add_eV": {"r²SCAN+rVV10": -0.16}}, {"quantity": "saddle's energy from the gas"}, {"quantity": "reverse barrier", "definition": "The energy of the saddle less that of the path's end.", "eV": {"r²SCAN+rVV10": 0.53, "HSE06-D3(BJ)": 0.62, "rev-vdW-DF2": 0.53, "RPBE": 0.72}, "agreement": "The slab's 3 methods with dispersion span 0.09 eV, or 17% of r²SCAN+rVV10's value.", "zero_point_term_to_add_eV": {"r²SCAN+rVV10": -0.1}}, {"quantity": "adsorption energy"}, {"quantity": "reaction energy"}, {"quantity": "reaction energy to the lowest product found"}, {"quantity": "reaction energy before anything leaves"}, {"quantity": "desorption energy of what leaves", "definition": "The energy of the products apart less that of the path's end. It includes the surface's relaxation afterwards, and no barrier to it was searched for.", "eV": {"r²SCAN+rVV10": 0.54, "HSE06-D3(BJ)": 0.48, "rev-vdW-DF2": 0.42, "RPBE": -0.34}, "agreement": "The slab's 3 methods with dispersion agree on the sign, and span 0.12 eV, or 22% of r²SCAN+rVV10's value. RPBE, without dispersion, has the opposite sign to r²SCAN+rVV10.", "zero_point_term_to_add_eV": {"r²SCAN+rVV10": -0.02}}], "rate_constants": {"about": "log₁₀ of rates in s⁻¹ over one saddle at one site, by harmonic transition-state theory. Each takes its method's energies, and r²SCAN+rVV10's quantum vibrations of the atoms that the zero-point terms cover, with those under 50 cm⁻¹ raised to that. The spread is that of the methods with dispersion. It isn't the whole error, since tunnelling, other paths, anharmonic motion and the other atoms' entropy are left out. None is given where a barrier is too low for the theory, or from a molecule that the method binds by under 3kT. They haven't been checked against measurements, and aren't rates of growth or etching.", "tables": [{"of": "From the adsorbed complex over the saddle. The molecule can desorb instead, so this doesn't rank gases by how readily they react.", "rates": [{"celsius": 100, "log10_per_second": {"r²SCAN+rVV10": 2.2, "HSE06-D3(BJ)": 2.3, "rev-vdW-DF2": 3.7, "RPBE": -0.4}, "spread_in_decades": 1.5}, {"celsius": 200, "log10_per_second": {"r²SCAN+rVV10": 4.5, "HSE06-D3(BJ)": 4.6, "rev-vdW-DF2": 5.7, "RPBE": 2.5}, "spread_in_decades": 1.2}, {"celsius": 300, "log10_per_second": {"r²SCAN+rVV10": 6.0, "HSE06-D3(BJ)": 6.0, "rev-vdW-DF2": 6.9, "RPBE": 4.3}, "spread_in_decades": 0.9}, {"celsius": 400, "log10_per_second": {"r²SCAN+rVV10": 7.0, "HSE06-D3(BJ)": 7.1, "rev-vdW-DF2": 7.9, "RPBE": 5.6}, "spread_in_decades": 0.9}]}, {"of": "Backwards from the path's end over the saddle. The molecule can desorb instead, so this doesn't rank gases by how readily they react.", "rates": [{"celsius": 100, "log10_per_second": {"r²SCAN+rVV10": 6.1, "HSE06-D3(BJ)": 5.0, "rev-vdW-DF2": 6.1, "RPBE": null}, "spread_in_decades": 1.1}, {"celsius": 200, "log10_per_second": {"r²SCAN+rVV10": 7.3, "HSE06-D3(BJ)": 6.4, "rev-vdW-DF2": 7.4, "RPBE": null}, "spread_in_decades": 1.0}, {"celsius": 300, "log10_per_second": {"r²SCAN+rVV10": 8.1, "HSE06-D3(BJ)": 7.4, "rev-vdW-DF2": 8.1, "RPBE": null}, "spread_in_decades": 0.7}, {"celsius": 400, "log10_per_second": {"r²SCAN+rVV10": 8.7, "HSE06-D3(BJ)": 8.1, "rev-vdW-DF2": 8.7, "RPBE": null}, "spread_in_decades": 0.6}]}]}, "notes": ["In the search for the lowest product the protons around the graft could move. So its bridging O usually keeps an H, with a neighbouring group having lost one instead, and the graft can gain a further bond to the surface. The equation shows neither.", "HSE06-D3(BJ)'s exact exchange is on VASP's coarser grid (PRECFOCK = Fast). "], "states": {"about": "All of these are r²SCAN+rVV10's, unless a key names another method. An atom's number is its place in the cell, and a bonded neighbour is any atom within about 1.3 times the sum of the covalent radii, which at a saddle can be a mere contact. Energies count from the surface before the step, with any arriving gas far away. An imaginary wavenumber is from DFT's curvature along a direction that the optimiser's model gave, so its size is roughly a lower limit. Stiff vibrations are the harmonic ones above 1300 cm⁻¹, of the atoms around the reacting bonds alone. A slab's gap and edges are those of the whole thin slab at its k-points, surface states and underside included, so they aren't the material's own. Where a molecule has no bound empty level, its LUMO is a state of its box. The dipole is the whole cell's, and is positive where its positive end is on top. Bader's charges are from VASP's smooth valence density, in basins that critic2 found, and in tests lay up to 0.23 e from those of our DFT code (about 6% of Si's, and 10% of H's). Bader's charges are left out where their basins were doubtful, and on a slab with covalent bonds between like atoms, where their signs can mislead. Hirshfeld's are on another scale, and are usually several times smaller. ", "in_order": [{"state": "the surface before the step", "is": "a minimum", "lengths_Å": {"O113–H114": 0.96}, "stiff_vibrations_per_cm": [1608, 3393, 3651, 3809], "bonded_neighbours_Å": {"O113": "H114 0.96, H102 0.98, La112 2.75", "H114": "O113 0.96"}, "bader_charges_e": {"O113": -1.28, "H114": 0.64}, "gap_eV": {"r²SCAN+rVV10": 5.62, "HSE06-D3(BJ)": 6.57}, "band_edges_from_the_vacuum_eV": {"r²SCAN+rVV10": {"highest_filled": -6.9, "lowest_empty": -1.28}, "HSE06-D3(BJ)": {"highest_filled": -7.78, "lowest_empty": -1.22}}, "dipole_e_Å": 0.35}, {"state": "the arriving gas", "is": "a molecule of LaC₁₅H₁₅", "lengths_Å": {"La117–C118": 2.85, "La117–C119": 2.83, "La117–C120": 2.82, "La117–C121": 2.82, "La117–C122": 2.83}, "bonded_neighbours_Å": {"La117": "15 C at 2.81 to 2.85", "C118": "H123 1.08, C119 1.41, C122 1.41, La117 2.85", "C119": "H124 1.08, C118 1.41, C120 1.42, La117 2.83", "C120": "H125 1.08, C121 1.41, C119 1.42, La117 2.82", "C121": "H126 1.08, C120 1.41, C122 1.42, La117 2.82", "C122": "H127 1.08, C118 1.41, C121 1.42, La117 2.83"}, "homo_lumo_gap_eV": {"r²SCAN+rVV10": 3.19, "HSE06-D3(BJ)": 3.77}}, {"state": "the adsorbed complex", "is": "a minimum off the path, the lowest that was found with the gas whole, which may lie at another site", "energy_eV": -1.72, "lengths_Å": {"La117–C118": 2.9, "La117–C119": 2.86, "La117–C120": 2.84, "La117–C121": 2.88, "La117–C122": 2.91, "La117–O115": 2.44, "La117–La112": 4.25}, "bonded_neighbours_Å": {"La112": "O98 2.17, O106 2.23, O115 2.34, O113 2.59, O105 2.92", "O115": "H116 0.96, La112 2.34, La117 2.44", "La117": "O115 2.44, 15 C at 2.82 to 2.97", "C118": "H123 1.08, C119 1.41, C122 1.42, La117 2.90", "C119": "H124 1.08, C120 1.41, C118 1.41, La117 2.86", "C120": "H125 1.08, C119 1.41, C121 1.41, La117 2.84", "C121": "H126 1.08, C122 1.41, C120 1.41, La117 2.88", "C122": "H127 1.09, C121 1.41, C118 1.42, La117 2.91"}, "gap_eV": {"r²SCAN+rVV10": 3.53, "HSE06-D3(BJ)": 4.1}, "dipole_e_Å": 0.11, "other_bonds_since_the_reactants": "O115–La117 formed"}, {"state": "the path's start", "is": "a minimum", "energy_eV": -0.97, "lengths_Å": {"H114–C118": 1.8, "La117–O113": 2.61, "O113–H114": 1.02, "La117–C118": 3.94, "La117–C119": 3.83, "La117–C120": 3.14, "La117–C121": 2.77, "La117–C122": 3.35}, "other_bonds_since_the_reactants": "O100–La117 formed"}, {"state": "the saddle", "is": "a saddle", "energy_eV": -0.77, "lengths_Å": {"H114–C118": 1.35, "La117–O113": 2.51, "O113–H114": 1.29, "La117–C118": 3.78, "La117–C119": 3.8, "La117–C120": 3.27, "La117–C121": 2.91, "La117–C122": 3.31}, "angles_deg": {"O113–H114–C118": 174, "La117–C118–H114": 44, "H114–O113–La117": 97, "C118–La117–O113": 44, "C119–La117–O113": 55, "C120–La117–O113": 76, "C121–La117–O113": 81, "C122–La117–O113": 61}, "imaginary_wavenumber_per_cm": 916, "bonded_neighbours_Å": {"O113": "H102 0.98, La117 2.51, La112 2.62", "H114": "C118 1.35", "La117": "O113 2.51, O100 2.75, 11 C at 2.79 to 2.91", "C118": "H123 1.09, H114 1.35, C122 1.44, C119 1.44", "C119": "H124 1.08, C120 1.38, C118 1.44", "C120": "H125 1.08, C119 1.38, C121 1.44", "C121": "H126 1.09, C122 1.39, C120 1.44, La117 2.91", "C122": "H127 1.08, C121 1.39, C118 1.44"}, "gap_eV": {"r²SCAN+rVV10": 3.55, "HSE06-D3(BJ)": 4.47}, "dipole_e_Å": 0.01, "other_bonds_since_the_reactants": "O100–La117 formed"}, {"state": "the path's end", "is": "a minimum", "energy_eV": -1.3, "lengths_Å": {"H114–C118": 1.1, "La117–O113": 2.32, "O113–H114": 2.6, "La117–C118": 4.18, "La117–C119": 4.24, "La117–C120": 3.67, "La117–C121": 3.11, "La117–C122": 3.43}, "bonded_neighbours_Å": {"O113": "H102 0.97, La117 2.32, La112 2.47", "H114": "C118 1.10", "La117": "O113 2.32, O100 2.71, 11 C at 2.79 to 3.11", "C118": "H114 1.10, H123 1.10, C122 1.49, C119 1.49", "C119": "H124 1.08, C120 1.35, C118 1.49", "C120": "H125 1.08, C119 1.35, C121 1.46", "C121": "H126 1.09, C122 1.35, C120 1.46, La117 3.11", "C122": "H127 1.08, C121 1.35, C118 1.49"}, "gap_eV": {"r²SCAN+rVV10": 3.49, "HSE06-D3(BJ)": 4.32}, "dipole_e_Å": 0.43, "other_bonds_since_the_reactants": "O100–La117 formed"}, {"state": "the surface after the step", "is": "a minimum", "lengths_Å": {"La117–O113": 2.32}, "stiff_vibrations_per_cm": [3627, 3694], "bonded_neighbours_Å": {"O113": "H102 0.97, La117 2.32, La112 2.47", "La117": "O113 2.32, O100 2.59, 10 C at 2.80 to 2.86"}, "gap_eV": {"r²SCAN+rVV10": 4.06, "HSE06-D3(BJ)": 4.96}, "band_edges_from_the_vacuum_eV": {"r²SCAN+rVV10": {"highest_filled": -5.81, "lowest_empty": -1.75}, "HSE06-D3(BJ)": {"highest_filled": -6.24, "lowest_empty": -1.28}}, "dipole_e_Å": 0.2, "other_bonds_since_the_reactants": "O100–La117 formed"}, {"state": "the leaving gas", "is": "a molecule of C₅H₆", "lengths_Å": {"H114–C118": 1.1}, "bonded_neighbours_Å": {"H114": "C118 1.10", "C118": "H114 1.10, H123 1.10, C119 1.50, C122 1.50", "C119": "H124 1.08, C120 1.35, C118 1.50", "C120": "H125 1.08, C119 1.35, C121 1.46", "C121": "H126 1.08, C122 1.35, C120 1.46", "C122": "H127 1.08, C121 1.35, C118 1.50"}, "hirshfeld_charges_e": {"H114": 0.06, "C118": -0.07, "C119": -0.05, "C120": -0.06, "C121": -0.06, "C122": -0.05}, "homo_lumo_gap_eV": {"r²SCAN+rVV10": 4.14, "HSE06-D3(BJ)": 4.99}}]}, "structures": {"about": "Positions in Å of the reacting groups and the atoms that hold them, with the vacuum along +z. The slab is periodic in its plane, so two bonded atoms may be printed a cell apart. The minima and saddles are r²SCAN+rVV10's.", "the path's start": "O100 -0.17 1.42 13.99; H102 1.91 -0.99 14.79; La112 4.35 0.18 15.09; O113 1.74 -0.44 15.59; H114 1.92 -1.08 16.36; La117 -0.56 0.37 16.53; C118 2.20 -2.14 17.80; C119 1.18 -2.96 17.26; C120 -0.05 -2.49 17.72; C121 0.19 -1.36 18.55; C122 1.59 -1.15 18.60; H123 3.27 -2.29 17.68; H124 1.33 -3.82 16.61; H125 -1.01 -2.95 17.54; H126 -0.54 -0.86 19.18; H127 2.10 -0.38 19.16; C128 -3.20 0.79 15.64; C129 -2.86 -0.48 15.08; C130 -2.79 -1.42 16.13; C131 -3.08 -0.74 17.34; C132 -3.35 0.61 17.04; H133 -3.35 1.71 15.10; H134 -2.67 -0.68 14.04; H135 -2.56 -2.46 16.01; H136 -3.13 -1.19 18.32; H137 -3.64 1.38 17.74; C138 -0.86 2.65 18.12; C139 0.35 2.08 18.58; C140 1.33 2.24 17.57; C141 0.72 2.91 16.49; C142 -0.64 3.15 16.82; H143 -1.78 2.71 18.68; H144 0.51 1.61 19.54; H145 2.35 1.91 17.61; H146 1.23 3.19 15.57; H147 -1.38 3.64 16.20", "the saddle": "O100 -0.12 1.43 13.98; H102 1.78 -1.00 14.86; La112 4.23 0.16 15.12; O113 1.73 -0.43 15.66; H114 1.99 -1.25 16.61; La117 -0.49 0.38 16.50; C118 2.12 -2.09 17.67; C119 1.06 -2.99 17.31; C120 -0.11 -2.55 17.89; C121 0.19 -1.41 18.70; C122 1.56 -1.15 18.61; H123 3.18 -2.34 17.64; H124 1.16 -3.83 16.63; H125 -1.08 -3.01 17.79; H126 -0.51 -0.87 19.33; H127 2.10 -0.36 19.10; C128 -3.15 0.74 15.62; C129 -2.76 -0.51 15.05; C130 -2.66 -1.45 16.09; C131 -2.98 -0.80 17.30; C132 -3.30 0.54 17.01; H133 -3.32 1.66 15.08; H134 -2.57 -0.70 14.00; H135 -2.38 -2.49 15.96; H136 -3.02 -1.26 18.28; H137 -3.61 1.29 17.72; C138 -0.86 2.65 18.10; C139 0.34 2.10 18.59; C140 1.34 2.26 17.61; C141 0.76 2.92 16.51; C142 -0.61 3.15 16.80; H143 -1.81 2.70 18.62; H144 0.47 1.64 19.57; H145 2.37 1.94 17.69; H146 1.30 3.18 15.60; H147 -1.34 3.62 16.15", "the path's end": "O100 -0.06 1.52 13.95; H102 1.72 -1.10 14.97; La112 4.08 0.16 15.15; O113 1.71 -0.37 15.61; H114 2.93 -2.05 17.17; La117 -0.28 0.46 16.44; C118 2.35 -2.36 18.05; C119 1.23 -3.29 17.72; C120 0.07 -2.76 18.17; C121 0.35 -1.47 18.79; C122 1.67 -1.21 18.71; H123 3.08 -2.83 18.73; H124 1.35 -4.24 17.21; H125 -0.91 -3.22 18.10; H126 -0.40 -0.85 19.29; H127 2.20 -0.34 19.08; C128 -3.02 0.66 15.65; C129 -2.57 -0.56 15.08; C130 -2.37 -1.49 16.13; C131 -2.69 -0.84 17.35; C132 -3.11 0.48 17.05; H133 -3.27 1.56 15.11; H134 -2.42 -0.75 14.03; H135 -2.04 -2.51 16.01; H136 -2.69 -1.29 18.33; H137 -3.45 1.21 17.77; C138 -0.67 2.67 18.13; C139 0.55 2.13 18.59; C140 1.53 2.34 17.59; C141 0.91 3.01 16.51; C142 -0.46 3.21 16.84; H143 -1.61 2.69 18.68; H144 0.71 1.66 19.55; H145 2.57 2.04 17.64; H146 1.42 3.30 15.60; H147 -1.21 3.68 16.22"}, "notes_on_the_results": {"doubts": ["The search met a form of the surface 0.38 eV below the one that it began from, and energies count from the lower. A state that doesn't share that form may be too high by about as much.", "The path's start lies 0.75 eV above the adsorbed complex. No path up to it was converged, so a higher saddle may lie there. Or a much easier way may start from that complex.", "The path starts where La117–C118 and La117–C119 parted already. No path up to there was converged, so a higher saddle may come first.", "The surface from which the energies count is still metastable. "]}, "run_times": ["search for the lowest product with the learned potential PET-MAD and D3(BJ), 4 runs (127 to 147 atoms): 445 to 910 s each on 16 vCPUs (AMD EPYC, Intel Xeon).", "first guesses at the step's saddles with the learned potential PET-MAD and D3(BJ), 4 runs (127 to 147 atoms): 475 to 854 s each on 16 vCPUs (AMD EPYC, Intel Xeon).", "relaxations with a learned potential, and not DFT, 5 runs (116 to 147 atoms): 30 to 58 s each on one shared H100.", "checks of the proposed structures with the learned potential PET-MAD and D3(BJ), 5 runs (127 to 147 atoms): 69 to 830 s each on 8 vCPUs (AMD EPYC, Intel Xeon).", "r²SCAN+rVV10 relaxation in VASP, with the learned potential PET-MAD choosing the steps (112 atoms): 765 s on 16 vCPUs (AMD EPYC).", "r²SCAN+rVV10 single point in VASP, after a rough start in RPBE, 29 runs (112 to 147 atoms): 249 to 1,384 s each on 32 vCPUs (AMD EPYC, Intel Xeon).", "r²SCAN+rVV10 relaxation of a molecule in VASP, with the learned potential PET-MAD choosing the steps, 4 runs (3 to 31 atoms): 92 to 3,383 s each on 8 vCPUs (AMD EPYC, Intel Xeon).", "r²SCAN+rVV10 single point of a molecule in VASP, after a rough start in RPBE, 4 runs (3 to 31 atoms): 86 to 717 s each on 8 vCPUs (AMD EPYC, Intel Xeon).", "r²SCAN+rVV10 relaxation in VASP, with the learned potential PET-MAD choosing the steps, 25 runs (116 to 147 atoms): 411 to 4,598 s each on 32 vCPUs (AMD EPYC, Intel Xeon).", "search for the step's paths with the learned potential PET-MAD and D3(BJ) (147 atoms): 3,930 s on 16 vCPUs (AMD EPYC).", "searches for saddles and their ends with a learned potential, and not DFT, 3 runs (147 atoms): 39 to 351 s each on one shared H100.", "turning groups about their bonds, with no energies: 4 s on 4 vCPUs (AMD EPYC).", "r²SCAN+rVV10 search for saddles and their ends in VASP, with the learned potential PET-MAD choosing the steps, 3 runs (147 atoms): 2,419 to 21,929 s each on 32 vCPUs (AMD EPYC, Intel Xeon).", "relaxations with the learned potential PET-MAD and D3(BJ), 2 runs (136 atoms): 88 to 206 s each on 16 vCPUs (AMD EPYC, Intel Xeon).", "rev-vdW-DF2 single point in VASP, after a rough start in RPBE, 6 runs (116 to 147 atoms): 540 to 1,664 s each on 16 vCPUs (AMD EPYC, Intel Xeon).", "RPBE single point in VASP, after a rough start in RPBE, 6 runs (116 to 147 atoms): 406 to 1,150 s each on 16 vCPUs (AMD EPYC, Intel Xeon).", "HSE06-D3(BJ) single point in VASP, after a rough start in RPBE, 6 runs (116 to 147 atoms): 472 to 770 s each on 32 vCPUs (AMD EPYC).", "rev-vdW-DF2 single point of a molecule in VASP, after a rough start in RPBE, 2 runs (11 to 31 atoms): 97 to 1,277 s each on 8 vCPUs (AMD EPYC, Intel Xeon).", "RPBE single point of a molecule in VASP, after a rough start in RPBE, 2 runs (11 to 31 atoms): 82 to 498 s each on 8 vCPUs (AMD EPYC).", "HSE06-D3(BJ) single point of a molecule in VASP, after a rough start in RPBE, 2 runs (11 to 31 atoms): 49 to 2,410 s each on 8 vCPUs (AMD EPYC).", "r²SCAN+rVV10 force constants by finite differences in VASP, 5 runs (116 to 147 atoms): 2,964 to 18,925 s each on 32 vCPUs (AMD EPYC, Intel Xeon).", "r²SCAN+rVV10 force constants by finite differences in VASP, 2 runs (11 to 31 atoms): 2,557 to 7,023 s each on 8 vCPUs (AMD EPYC)."]}